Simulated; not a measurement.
{"formula": "BaPd4P2", "space_group": "Cmmm", "property": "optical response and colour of a metal", "method": {"name": "r²SCAN", "program": "dft", "known_error": "In our tests on 21 metals, its reflectance near 633 nm missed the measured one by 4 percentage points in the median, but by 19 to 28 in copper, TiN and AuAl₂, and in an earlier test by 38 in VN."}, "notes": ["The spectrum is that of independent particles, without local fields or spin–orbit coupling. The free electrons' damping isn't calculated, but taken as 0.1 eV. The transitions between bands are smeared by 0.1 eV, and their lifetimes, which would smooth peaks and dips, are left out.", "A reflectance is a flat surface's at normal incidence, and the colour is that of its mirror reflection in daylight. They and ε are means over polarisations. The film is free-standing and has that mean ε, and the sunlight is AM1.5G. The sphere is far smaller than the wavelength, and a value for a range is a mean over photon energy.", "The lowest plasmon is taken as the first energy at which ε₁ rises through zero with an ε₂ under 2, or under 5 if that zero is sharp. The strongest peak of energy loss can lie far higher. Over 8 eV ε₁ often grazes zero, so the plasmon can be many eV wide, and another zero could have counted. Its energy hasn't been tested against measurement."], "values": {"unscreened_plasma_energy_of_free_electrons_eV": 4.01, "least_unscreened_plasma_energy_over_polarisations_eV": 3.55, "polarisation_of_plasmon_and_onset": "along a", "lowest_plasmon_eV": 20.4, "interband_onset_eV": null, "reflectance_percent": {"450 nm": 46, "550 nm": 44, "633 nm": 45, "650 nm": 46}, "permittivity_at_633_nm": {"ε1": 0.11, "ε2": 12}, "interband_ε2": {"0.5 eV": 54, "0.75 eV": 31, "1 eV": 24, "1.25 eV": 16, "1.5 eV": 12, "2 eV": 12, "3 eV": 10, "5 eV": 4.5}, "colour_CIELAB": {"L*": 72, "a*": 1, "b*": -2, "C*": 2}, "sunlight_absorbed_by_an_opaque_piece_percent": 45, "daylight_through_a_10_nm_film_percent": 36, "width_of_hyperbolic_range_eV": 0.0, "absorption_of_a_small_sphere_in_water_um2_per_um3": {"400 to 700 nm": 20, "700 to 1350 nm": 9.1}, "mean_interband_ε2_from_800_to_2500_nm": 25}, "structure": {"cell": {"a": 4.166, "b": 15.45, "c": 4.176}, "sites": [["Ba", "2a", 0, 0, 0], ["Pd", "4i", 0, 0.3142, 0], ["Pd", "4j", 0, 0.1878, 0.5], ["P", "4j", 0, 0.3808, 0.5]], "relaxed_in": "r²SCAN", "starting_structure": "a calculated one from the Alexandria database"}, "ground_state": {"method": "r²SCAN", "program": "dft", "energy_above_hull_meV_per_atom": 31, "magnetic_order": "none"}, "notes_on_the_results": {"notes": ["The free electrons' plasma energy is 4.01 eV (4.6 along a, 3.6 along b and 3.8 along c). The plasmon is given for light polarised along a, where the crystal conducts best. That polarisation's ε₁ first rises through zero at 4.36 eV, but with an ε₂ of 3.6 that is too damped to count as a plasmon. With such a loss a zero counts only if its width is under a fifth of its energy, and this one's width is 1.72 eV. The lowest zero that is sharp, or has little loss, is the plasmon at 20.40 eV.", "For light polarised along a, the ε₂ of the transitions between bands is already over 1 at 0.3 eV, the lowest energy that is looked at, so no onset is given. A clear window, in which it stays under 1 just above the plasmon, is looked for only where the plasmon lies under 5 eV.", "At 633 nm, by axis, ε is −3.4 + 15i along a, 4.1 + 11i along b and −0.36 + 11i along c. Depending on the polarisation, it reflects 54% along a, 38% along b and 44% along c, a contrast of 15 points by the unrounded values.", "Between 0.5 and 5 eV, a small sphere of it in water absorbs with its most prominent peak at 4.02 eV, where its cross-section for each volume is 69 μm² per μm³ and ε is −1.8 + 4.4i for the polarisation that absorbs most. The sphere's plasmon needs ε₁ near −3.5 and a small ε₂.", "From 1.51 eV to 4.36 eV, ε₁ is negative for one polarisation and positive for another. But to count as hyperbolic it has to be larger in size than ε₂ in both, and no such range is 0.05 eV wide. Within that stretch it comes nearest at 3.60 eV, where ε is −2.4 + 4.9i along a, 2.2 + 6.7i along b and −3.7 + 6.9i along c."]}, "run_times": {"this_property": ["r²SCAN single point with independent-particle optics (7 atoms, 540 k-points, 270-point k-mesh for the optics, 113 bands, k·p interpolation between the k-points): 95 s on 4 vCPUs (AMD EPYC)."]}}